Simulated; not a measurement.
{"formula": "TaCo2B2", "space_group": "P2_1/m", "property": "electric field gradients and quadrupole couplings", "method": {"name": "r²SCAN", "program": "dft", "known_error": "In our tests on 74 crystals, 83 quadrupole couplings of various elements lay typically 10% from the measured ones, and within 25% four times in five, though small ones can be far off."}, "notes": ["The gradients are for atoms at rest. Vzz is the tensor's principal value of largest size. A coupling is the size of eQVzz/h, for the isotope's tabulated quadrupole moment Q (Stone, IAEA, INDC(NDS)-0833, 2021). A site's number counts its element's sites in the structure's order.", "Spin–orbit coupling is left out, which can move the gradients at and beside Ta. In our tests it moved some heavy elements' by next to nothing, and Bi's in Bi₂Se₃ by over half.", "The remaining notes are on the crystal's structure and ground state.", "r²SCAN puts the magnetic metals Cr, Fe and Co too low in energy beside many of their compounds, so one that has been made can seem unstable, most of all where that element is among its competing phases."], "caution": "Some of these results are doubtful; see the notes after them.", "values": {"sites": {"Ta": {"Vzz_1e21_V_per_m2": 9.72, "asymmetry": 0.26, "isotope": "181Ta", "quadrupole_coupling_size_MHz": 745, "highest_NQR_line_MHz": 159}, "Co1": {"Vzz_1e21_V_per_m2": -3.54, "asymmetry": 0.41, "isotope": "59Co", "quadrupole_coupling_size_MHz": 35.9, "highest_NQR_line_MHz": 7.57}, "Co2": {"Vzz_1e21_V_per_m2": -1.8, "asymmetry": 0.71, "isotope": "59Co", "quadrupole_coupling_size_MHz": 18.3, "highest_NQR_line_MHz": 3.72}, "B1": {"Vzz_1e21_V_per_m2": 0.52, "asymmetry": 0.34, "Vzz_axis": "along a", "isotope": "11B", "quadrupole_coupling_size_MHz": 0.509, "highest_NQR_line_MHz": 0.259}, "B2": {"Vzz_1e21_V_per_m2": -0.87, "asymmetry": 0.09, "Vzz_axis": "towards a neighbouring Co", "isotope": "11B", "quadrupole_coupling_size_MHz": 0.858, "highest_NQR_line_MHz": 0.43}}}, "structure": {"cell": {"a": 3.626, "b": 3.245, "c": 8.177, "beta": 95.23}, "sites": [["Ta", "2e", 0.2055, 0.25, 0.2541], ["Co", "2e", 0.34, 0.25, 0.904], ["Co", "2e", 0.7499, 0.25, 0.4967], ["B", "2e", 0.2803, 0.25, 0.6521], ["B", "2e", 0.8575, 0.25, 0.9844]], "relaxed_in": "r²SCAN", "starting_structure": "a calculated one from the Alexandria database"}, "ground_state": {"method": "r²SCAN", "program": "dft", "energy_above_hull_meV_per_atom": 70, "magnetic_order": "none"}, "notes_on_the_results": {"notes": ["By Löwdin's projections, B1's p orbital along the axis of Vzz holds 0.92 electrons, and the two across it 0.96 each on average; B2's p orbital along the axis of Vzz holds 0.97 electrons, and the two across it 0.88 each on average. These counts move charge from anions to cations, so they compare only between sites with like neighbours, and to about 0.03 electron. In our tests an imbalance of under 0.2 electron followed the gradient poorly.", "At Ta, Co1 and Co2, a coarser mesh of k-points may change the gradient by up to a quarter, or by 0.04 × 10²¹ V/m² where it is small.", "The remaining notes are on the crystal's structure and ground state.", "Another structure of this formula, one from OQMD in space group I4/mmm, lies 66 meV per atom below the crystal."]}, "run_times": {"this_property": ["r²SCAN single point with electric field gradients, 2 runs (10 atoms): 19 s (2,028 k-points) and 57 s (4,284 k-points) on 16 vCPUs (Intel Xeon).", "r²SCAN single point (10 atoms, 924 k-points): 20 s on 16 vCPUs (Intel Xeon).", "Together these used 26 vCPU-minutes."]}}